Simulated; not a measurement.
{"formula": "Rb2MnU3O11", "space_group": "R-3c", "property": "lattice thermal conductivity", "of": {"temperature_K": 600}, "method": {"name": "the phonons' Boltzmann equation with three-phonon, four-phonon and isotope scattering but none by spins, and wave-like tunnelling between branches, on forces from r²SCAN+U", "program": "The DFT code, phono3py 4.13 and FourPhonon 1.3, with our own scripts for the force constants"}, "notes": ["The conductivity is a mean over directions, for the perfect lattice as it is at 0 K, whether or not that survives to this temperature.", "The force constants were fitted to the forces in 44 randomly displaced supercells, with Born charges found by perturbation theory with PBEsol+U, on the crystal as relaxed in that, with a U of 3.9 eV on Mn.", "The forces are those of the ferromagnetic state that was calculated, at 0 K. Heat that the spins carry is left out, and so is their scattering of phonons. That scattering would lower the lattice's part, above all where the spins are disordered. In our test at 300 K, MnF₂, MnO and MnTe, and NiO and Fe₂O₃ with a U, came out at 0.7 to 1.4 times their measured conductivities, but Cr₂O₃ at 3.4 times.", "The strongest bonds set the cubic forces' share, which says little of a loosely held atom.", "The carriers' medians are weighted by the heat that each mode carries, and that of the free path needn't be the product of the other two. These medians follow whichever modes still carry the heat, so more scattering can raise them.", "Branches are counted from the lowest at each wavevector.", "The phonons' mesh has 147 wavevectors, and a listed mode's share of the heat is that of all its equivalent wavevectors together. The modes nearest Γ also stand for the longer waves that the mesh misses, so their shares, and those of the lowest frequencies, depend on the mesh.", "Tunnelling between branches is in the conductivity, and is left out of the shares of the heat and of the medians.", "The heat capacity and the diffusivity too are the vibrations' alone.", "Wavevectors q are in the reciprocal axes of the conventional cell.", "The vibrations are calculated without spin–orbit coupling, which can shift them with such heavy atoms.", "The remaining notes are on the crystal's structure and ground state.", "In our tests on oxides of divalent Mn or Ni, the gap in r²SCAN with a U was mostly too narrow, by up to 1.8 eV.", "With spin–orbit coupling a gap in r²SCAN+U is usually too narrow, so it needn't be nearer the real one than the gap without.", "r²SCAN+U can choose the wrong magnetic order, or give one to a crystal that really has none."], "caution": "Some of these results are doubtful; see the notes after them.", "structure": {"cell": {"a": 6.861, "c": 37.662}, "sites": [["Rb", "12c", 0, 0, 0.1729], ["Mn", "6b", 0, 0, 0], ["U", "18e", 0.3672, 0, 0.25], ["O", "12c", 0, 0, 0.0953], ["O", "18e", 0.7486, 0, 0.25], ["O", "36f", 0.0225, 0.2734, 0.5336]], "relaxed_in": "r²SCAN+U (U = 1.7 eV on Mn and 1 eV on uranium)", "starting_structure": "a measured one from the Crystallography Open Database"}, "values": {"conductivity_W_per_m_K": 1.4, "conductivity_by_axis_W_per_m_K": {"a": 1.4, "b": 1.4, "c": 1.5}, "isotopically_pure_conductivity_W_per_m_K": 1.4, "conductivity_in_100_nm_grains_W_per_m_K": 1.3, "conductivity_by_axis_within_one_100_nm_grain_W_per_m_K": {"a": 1.3, "b": 1.3, "c": 1.3}, "frequency_below_which_heat_is_carried_in_100_nm_grains_cm-1": {"50%": 53, "90%": 661}, "percent_of_heat_by_the_lowest_three_branches_in_100_nm_grains": 49, "lattice_thermal_diffusivity_mm2_per_s": 0.55, "isochoric_heat_capacity_MJ_per_m3_K": 2.6, "heat_carriers": {"median_free_path_nm": 8.3, "median_speed_km_per_s": 2.4, "median_lifetime_ps": 3.5, "percent_of_heat_capacity_that_carries_half_the_heat": 0.9}, "frequency_below_which_heat_is_carried_cm-1": {"50%": 52, "90%": 543}, "percent_of_heat_by_frequency_cm-1": {"0 to 100": 75, "100 to 200": 7, "200 to 300": 1, "300 to 400": 1, "400 to 500": 3, "500 to 600": 3, "600 to 700": 3, "700 to 800": 7}, "percent_of_heat_by_branch": {"1": 16, "2": 23, "3": 15, "4": 5, "5": 9, "6": 2, "7 to 102": 30}, "modes_that_carry_the_most_heat": [{"branch": 3, "at": "q = (0, 0, 1)", "equivalent_wavevectors": 2, "frequency_cm-1": 38, "speed_km_per_s": 4.0, "lifetime_ps": 15, "percent_of_heat": 6.2}, {"branch": 3, "at": "q = (1/7, 0, 0)", "equivalent_wavevectors": 6, "frequency_cm-1": 40, "speed_km_per_s": 4.4, "lifetime_ps": 5.0, "percent_of_heat": 5.9}, {"branch": 2, "at": "q = (1/7, 0, 0)", "equivalent_wavevectors": 6, "frequency_cm-1": 20, "speed_km_per_s": 2.6, "lifetime_ps": 12, "percent_of_heat": 4.8}, {"branch": 1, "at": "q = (1/7, 0, 0)", "equivalent_wavevectors": 6, "frequency_cm-1": 20, "speed_km_per_s": 2.4, "lifetime_ps": 9.5, "percent_of_heat": 3.4}, {"branch": 5, "at": "q = (1/7, 0, 1)", "equivalent_wavevectors": 6, "frequency_cm-1": 53, "speed_km_per_s": 4.0, "lifetime_ps": 3.6, "percent_of_heat": 3.4}, {"branch": 2, "at": "q = (0, 1/7, 1)", "equivalent_wavevectors": 6, "frequency_cm-1": 31, "speed_km_per_s": 2.4, "lifetime_ps": 9.7, "percent_of_heat": 3.2}, {"branch": 5, "at": "q = (0, 1/7, 1)", "equivalent_wavevectors": 6, "frequency_cm-1": 53, "speed_km_per_s": 3.9, "lifetime_ps": 3.4, "percent_of_heat": 3.1}, {"branch": 2, "at": "q = (1/7, 0, 1)", "equivalent_wavevectors": 6, "frequency_cm-1": 32, "speed_km_per_s": 2.4, "lifetime_ps": 9.4, "percent_of_heat": 3.1}], "heat_capacity_weighted_anharmonic_linewidth_percent_of_frequency": 6.4, "cubic_forces_at_classical_thermal_displacements_percent_of_harmonic": 20, "four_phonon_percent_of_heat_carrying_phonons_scattering": 15, "tunnelling_percent_of_conductivity": 36}, "ground_state": {"method": "r²SCAN+U", "program": "dft", "energy_above_hull_meV_per_atom": 0, "magnetic_order": "ferromagnetic"}, "notes_on_the_results": {"notes": ["The conductivity would be 12% higher without four-phonon scattering, and unchanged in the relaxation-time approximation.", "Our own correction for the longest sound waves, which phono3py's mesh samples poorly, gives 10% of the conductivity.", "The grains' walls are taken to scatter every phonon. The conductivity in grains includes 0.53 W/(m K) of tunnelling, which was calculated again with the walls' scattering added to the modes' widths. The values by axis within one grain include tunnelling.", "Tunnelling isn't calculated again for the mean values without four-phonon scattering and with one isotope of each element, but is held at 0.53 W/(m K).", "By the fitted force constants, the lowest optical mode at Γ is 49 cm⁻¹, moving the atoms mostly perpendicular to c, with 85% of its kinetic energy on U and 15% on O; and the lowest mode of the waves that double the cell, at q = (0, 0, 3/2), is 32 cm⁻¹, moving the atoms mostly perpendicular to c, with 69% of its kinetic energy on U, 15% on O and 13% on Rb. Under 40 cm⁻¹ the fit can be off by tens of cm⁻¹, and can hide a weak instability. A mode can be low because its atoms are heavy, so these shares needn't show which atom is held most loosely.", "At 600 K its phonons are strongly damped. Heat then also shifts their frequencies, which is left out, and can change the value by a third or more.", "A separate calculation of its harmonic spectrum, by frozen waves, found no imaginary mode at its own wavevectors.", "The remaining notes are on the crystal's structure and ground state.", "The ground state's band edges weren't searched for again with spin–orbit coupling, so its gap with that may be too wide."], "on_the_method": {"known_error": "In our test of r²SCAN near 300 K on 7 crystals with such strongly damped phonons, it was typically a factor of 1.4 from the measured value, and mostly too low. None of those was a metal or a magnet, or held hydrogen."}}, "run_times": {"this_property": ["Drawing of randomly displaced supercells: 2 s on 4 vCPUs (AMD EPYC).", "r²SCAN+U single point, 42 runs (spin-polarised): from 4.6 min (102 atoms, 6 k-points) to 59 min (170 atoms, 6 k-points) on 16 vCPUs, summing to 13 h.", "r²SCAN+U single point, 6 runs (2×2×2 k-mesh, spin-polarised): from 6.7 min (136 atoms) to 18 min (170 atoms) on 32 vCPUs (AMD EPYC), summing to 63 min.", "PBEsol+U single point (34 atoms, 25 k-points, spin-polarised): 49 s on 4 vCPUs (AMD EPYC).", "PBEsol+U single point (34 atoms, 100 k-points, spin-polarised): 43 s on 16 vCPUs (AMD EPYC).", "PBEsol+U relaxation (34 atoms, 25 k-points, spin-polarised, 7 steps): 65 s on 16 vCPUs (AMD EPYC).", "PBEsol+U single point with band energies, 2 runs (34 atoms, 100 k-points, spin-polarised): 54 s (bands at 27 k-points) and 55 s (bands at 16 k-points) on 16 vCPUs (AMD EPYC).", "PBEsol+U DFPT permittivity and Born charges with their ground state (34 atoms, 32 k-points, 256-point k-mesh for the field's response in a reduced basis, spin-polarised): 12 min on 32 vCPUs (AMD EPYC).", "phono3py and FourPhonon, phonon Boltzmann transport with three-phonon scattering and randomly sampled four-phonon processes, after a fit of force constants to given forces (34 atoms, 147 three-phonon q-points): 2.5 min on 16 vCPUs (AMD EPYC).", "Together these used 247 vCPU-hours."]}}